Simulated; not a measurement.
{"formula": "LaGa2Al2", "space_group": "I4/mmm", "property": "surface energy and work function", "of": {"face": "(1 0 1)", "terminations": ["La, with Al at 1.00 Å beneath it as cut", "Al, with Ga at 0.54 Å beneath it as cut"]}, "method": {"name": "r²SCAN on a slab", "program": "dft", "known_error": "In our r²SCAN tests, work functions were 0.2 eV too low on average and up to 0.7 (37 faces of 16 crystals), and five elements' mean surface energies within 21% of measurement; compounds' are untested."}, "notes": ["The surface stress is rough: in our test on one face of a metal, it went from 0.8 to 1.9 N/m with the mesh and the thickness.", "The cut breaks 15.7 La–Al (3.51 Å), 15.7 La–Ga (3.27 Å), 7.9 Al–Al (3.02 Å) and 7.9 Ga–Al (2.62 Å) bonds per nm², for the two new faces together.", "The slab's two sides differ, so its energy and stress are their means, and any pair of numbers is in the order of the terminations.", "The slab is bare and stoichiometric. A learned potential (PET-OMat) chose its cut and starting positions, from which r²SCAN relaxed it, with its middle held. A reconstruction may have been missed, and no other thickness was tried."], "values": {"mean_surface_energy_J_per_m2": 1.1, "work_function_eV": [2.29, 4.47], "mean_tensile_surface_stress_averaged_over_directions_N_per_m": 1.1, "outer_atoms_move_out_from_slab_middle_A": [{"La": -0.25}, {"Al": -0.18}]}, "structure": {"cell": {"a": 4.265, "c": 11.145}, "sites": [["La", "2a", 0, 0, 0], ["Ga", "4e", 0, 0, 0.386], ["Al", "4d", 0, 0.5, 0.25]], "relaxed_in": "r²SCAN", "starting_structure": "a calculated one from the Materials Project", "slab": {"atoms": 20, "thickness_A": 15.9, "surface_cell": {"a": 4.26, "b": 6.34, "gamma": 109.7}}}, "ground_state": {"method": "r²SCAN", "program": "dft", "energy_above_hull_meV_per_atom": 0, "magnetic_order": "none"}, "notes_on_the_results": {"notes": ["Another cut of this face gives 1.07 J/m²."]}, "run_times": {"this_property": ["The learned potential PET-OMat, first guess at the structure, which DFT may not use (5 atoms): 9 s on 4 vCPUs (AMD EPYC).", "The learned potential PET-OMat, screening and relaxations of candidate slabs, 3 runs (at most 112 atoms): from 31 s (1 face) to 1.9 min (12 faces) on 16 vCPUs, summing to 2.9 min.", "r²SCAN relaxation in a fixed cell (30 atoms, 36 k-points, cell with vacuum, 5 steps): 46 s on 16 vCPUs (Intel Xeon).", "r²SCAN single point (30 atoms, 81 k-points, cell with vacuum): 39 s on 16 vCPUs (AMD EPYC).", "r²SCAN single point (5 atoms, 2,025 k-points): 36 s on 4 vCPUs (Intel Xeon 6975P-C).", "r²SCAN relaxation in a fixed cell, 3 runs (cell with vacuum): from 31 s (20 atoms, 81 k-points, 5 steps) to 67 s (40 atoms, 36 k-points, 7 steps) on 16 vCPUs (AMD EPYC), summing to 2.2 min.", "r²SCAN single point, 5 runs: from 23 s (10 atoms, 1,105 k-points) to 46 s (40 atoms, 65 k-points, cell with vacuum) on 16 vCPUs (AMD EPYC), summing to 2.8 min.", "r²SCAN single point (5 atoms, 2,873 k-points): 34 s on 4 vCPUs (AMD EPYC).", "Together these used 2.6 vCPU-hours.", "These runs were for 4 cuts of its faces together."]}}